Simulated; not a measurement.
{"formula": "Sr2Pt3Si5", "space_group": "Ibam", "property": "optical response and colour of a metal", "method": {"name": "r²SCAN", "program": "dft", "known_error": "In our tests on 21 metals, its reflectance near 633 nm missed the measured one by 4 percentage points in the median, but by 19 to 28 in copper, TiN and AuAl₂, and in an earlier test by 38 in VN."}, "notes": ["The spectrum is that of independent particles, without local fields or spin–orbit coupling. The free electrons' damping isn't calculated, but taken as 0.1 eV. The transitions between bands are smeared by 0.1 eV, and their lifetimes, which would smooth peaks and dips, are left out.", "A reflectance is a flat surface's at normal incidence, and the colour is that of its mirror reflection in daylight. They and ε are means over polarisations. The film is free-standing and has that mean ε, and the sunlight is AM1.5G. The sphere is far smaller than the wavelength, and a value for a range is a mean over photon energy.", "The lowest plasmon is taken as the first energy at which ε₁ rises through zero with an ε₂ under 2, or under 5 if that zero is sharp. The strongest peak of energy loss can lie far higher. Over 8 eV ε₁ often grazes zero, so the plasmon can be many eV wide, and another zero could have counted. Its energy hasn't been tested against measurement."], "values": {"unscreened_plasma_energy_of_free_electrons_eV": 3.4, "least_unscreened_plasma_energy_over_polarisations_eV": 2.9, "polarisation_of_plasmon_and_onset": "along c", "lowest_plasmon_eV": 16.48, "interband_onset_eV": null, "reflectance_percent": {"450 nm": 42, "550 nm": 46, "633 nm": 50, "650 nm": 51}, "permittivity_at_633_nm": {"ε1": -1.6, "ε2": 14}, "interband_ε2": {"0.5 eV": 86, "0.75 eV": 49, "1 eV": 35, "1.25 eV": 25, "1.5 eV": 17, "2 eV": 14, "3 eV": 11, "5 eV": 8.2}, "plasmonic_quality_−ε1/ε2_at_633_nm": 0.11, "colour_CIELAB": {"L*": 74, "a*": 3, "b*": 5, "C*": 6}, "sunlight_absorbed_by_an_opaque_piece_percent": 43, "daylight_through_a_10_nm_film_percent": 35, "width_of_hyperbolic_range_eV": 0.0, "absorption_of_a_small_sphere_in_water_um2_per_um3": {"400 to 700 nm": 20, "700 to 1350 nm": 6.6}, "mean_interband_ε2_from_800_to_2500_nm": 38}, "structure": {"cell": {"a": 10.113, "b": 11.859, "c": 6.046}, "sites": [["Sr", "8j", 0.236, 0.3716, 0], ["Pt", "4a", 0, 0, 0.25], ["Pt", "8j", 0.1131, 0.6343, 0], ["Si", "4b", 0.5, 0, 0.25], ["Si", "8g", 0, 0.2334, 0.25], ["Si", "8j", 0.1444, 0.1134, 0]], "relaxed_in": "r²SCAN", "starting_structure": "a calculated one from the Alexandria database"}, "ground_state": {"method": "r²SCAN", "program": "dft", "energy_above_hull_meV_per_atom": 0, "magnetic_order": "none"}, "notes_on_the_results": {"notes": ["The free electrons' plasma energy is 3.40 eV (2.9 along a, 3.4 along b and 3.8 along c). The plasmon is given for light polarised along c, where the crystal conducts best. That polarisation's ε₁ first rises through zero at 2.91 eV, but with an ε₂ of 9.8 that is too damped to count as a plasmon. The lowest zero that is sharp, or has little loss, is the plasmon at 16.48 eV.", "For light polarised along c, the ε₂ of the transitions between bands is already over 1 at 0.3 eV, the lowest energy that is looked at, so no onset is given. A clear window, in which it stays under 1 just above the plasmon, is looked for only where the plasmon lies under 5 eV.", "At 633 nm, depending on the polarisation, it reflects 47% along a, 50% along b and 53% along c, a contrast of 6 points.", "The absorption of a small sphere of it in water has no strong, clear peak between 0.5 and 5 eV, but rises to 56 μm² per μm³ by 5 eV. The sphere's plasmon needs ε₁ near −3.5 and a small ε₂.", "From 3.25 eV to 5.49 eV, ε₁ is negative for one polarisation and positive for another, and that is the widest of several such stretches. But to count as hyperbolic it has to be larger in size than ε₂ in both, and no such range is 0.05 eV wide. Within that stretch it comes nearest at 4.08 eV, where ε is 1.9 + 9.7i along a, 1.7 + 9.9i along b and −1.8 + 8.6i along c."]}, "run_times": {"this_property": ["r²SCAN single point with independent-particle optics (20 atoms, 192 k-points, 96-point k-mesh for the optics, 252 bands, k·p interpolation between the k-points): 71 s on 16 vCPUs (AMD EPYC)."]}}